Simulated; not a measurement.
{"formula": "RbF2", "space_group": "I4/mmm", "property": "effective masses", "method": {"name": "r²SCAN without spin–orbit coupling or phonons, as the bare bands' conductivity masses, averaged over each edge's carriers at 300 K", "program": "The DFT code and BoltzTraP2 26.3.1"}, "notes": ["A carrier's mass is the harmonic mean over directions.", "The distance to the next band is the least at one k-point, among the states within 0.1 eV of the edge.", "The masses are averaged over magnetic domains.", "The moments are held in their order, which a real crystal may have lost at 300 K. Another order, even of nearly the same energy, can halve or double a heavy mass.", "The remaining notes are on the crystal's structure and ground state.", "Where the moments lie on non-metals, the gap in r²SCAN can be far narrower than a hybrid functional's.", "r²SCAN can choose the wrong magnetic order, or give one to a crystal that really has none."], "caution": "Some of these results are doubtful; see the notes after them.", "structure": {"cell": {"a": 3.888, "c": 7.641}, "sites": [["Rb", "2a", 0, 0, 0], ["F", "4e", 0, 0, 0.3724]], "relaxed_in": "r²SCAN", "starting_structure": "a calculated one from the Alexandria database"}, "values": {"electron_mass_mₑ": 13, "electron_masses_by_direction_mₑ": {"in the ab plane": 22, "along c": 6.9}, "electron_density_of_states_mass_mₑ": 13, "effective_density_of_conduction_states_at_300_K_per_cm3": 1.2e+21, "distance_to_the_next_conduction_band_of_its_spin_eV": "over 5", "hole_mass_mₑ": 12, "hole_masses_by_direction_mₑ": {"in the ab plane": 20, "along c": 7.0}, "hole_density_of_states_mass_mₑ": 22, "effective_density_of_valence_states_at_300_K_per_cm3": 2.6e+21, "distance_to_the_next_valence_band_of_its_spin_eV": 0.01}, "ground_state": {"method": "r²SCAN", "program": "dft", "energy_above_hull_meV_per_atom": 0, "magnetic_order": "antiferromagnetic", "kind_of_order_is_decided_in_this_method": false}, "notes_on_the_results": {"notes": ["Electrons: 21.5 mₑ in the ab plane and 6.93 along c, with a harmonic mean of 12.6. Their density-of-states mass, with all bands and valleys, is 13.5 mₑ. At the edge's own wavevector, the next band of its spin lies 7.78 eV higher. Among the states within 0.1 eV of the edge, that vertical distance falls to about 6.49 eV.", "The gap of these bands, 2.44 eV, is well under HSE06's, 4.40, so their edges may be other states than the real ones, or have other shapes.", "The magnetic cell is twice as large as the crystal's primitive cell. That folds the bands, so the next band can be the same one, brought from another wavevector.", "The remaining notes are on the crystal's structure and ground state.", "The magnetic order is undecided, since the lowest states are too close to rank with confidence.", "The gap depends on the order: in r²SCAN and on the same k-points, another state, with a net moment of 1.0 μB per formula unit, has a gap that is 0.14 eV narrower."], "on_the_method": {"known_error": "We have no test on magnets or on bands as narrow as its electrons' and holes', whose masses depend strongly on the functional, and whose real carriers often hop as small polarons."}}, "run_times": {"this_property": ["r²SCAN single point with band energies, 5 runs (6 atoms, 500 k-points, spin-polarised): from 9 s (bands at 320 k-points) to 13 s (bands at 133 k-points) on 16 vCPUs, summing to 55 s.", "BoltzTraP2, band interpolation and Boltzmann transport (6 atoms, 10 bands, 530 irreducible k-points): 14 s on 4 vCPUs (AMD EPYC).", "Together these used 16 vCPU-minutes."]}}